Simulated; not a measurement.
{"formula": "K2Pb(OH)6", "space_group": "R-3", "property": "phonon spectrum", "method": {"name": "harmonic phonons by finite displacements in r²SCAN", "program": "The DFT code for the forces and phonopy 4.13 for the interpolation, with our own scripts for the force constants and sums", "known_error": "In our tests of r²SCAN on insulators without moments, the highest optical frequency at Γ, without any longitudinal shift, was typically 1.3% from the measured one (91 crystals) and the entropy at 298 K 1.2% (62), with nine in ten within about 6 and 4%, but one soft polar mode was 30% too low."}, "notes": ["The force constants are from frozen waves at 4 distinct wavevectors, on a superlattice that is at least 11 Å across.", "The LO–TO splitting is from Born charges and ε∞ found by perturbation theory with r²SCAN.", "The optical frequencies at Γ are without the shift of the longitudinal modes.", "The sums over the modes are given whether or not the crystal survives to each temperature, and leave out anharmonicity and thermal expansion.", "An instability between the calculated wavevectors could be missed, as could a weak one to a uniform strain.", "The Debye temperature is that of a Debye spectrum with the same mean frequency, and can lie far from the usual one, which rests on the sound waves.", "The dispersion's lines are in the reciprocal axes of the conventional cell, and run from Γ up to the wave that doubles the primitive cell. A point with * is interpolated, which is least sure for the lowest branches, and can make a real mode imaginary. At ζ = 0 the longitudinal modes have their shift for that direction.", "Wavevectors q are in the reciprocal axes of the conventional cell.", "The vibrations are calculated without spin–orbit coupling, which can shift them with such heavy atoms.", "The remaining notes are on the crystal's structure and ground state.", "The gap in r²SCAN is typically 20 to 30% too narrow, by our tests."], "structure": {"cell": {"a": 6.641, "c": 12.839}, "sites": [["K", "6c", 0, 0, 0.2875], ["Pb", "3a", 0, 0, 0], ["O", "18f", 0.0293, 0.4472, 0.762], ["H", "18f", 0.0018, 0.449, 0.1953]], "relaxed_in": "r²SCAN", "starting_structure": "a calculated one from the Materials Project"}, "values": {"has_imaginary_modes": false, "highest_frequency_cm-1": 3522, "optical_frequencies_at_gamma_cm-1": [97, 97, 98, 98, 115, 115, 143, 167, 167, 168, 168, 196, 227, 227, 243, 269, 269, 282, 368, 368, 405, 451, 451, 478, 706, 744, 744, 823, 823, 857, 1000, 1000, 1009, 1041, 1041, 1098, 3407, 3425, 3425, 3447, 3447, 3468], "highest_longitudinal_frequency_at_gamma_cm-1": 3521, "frequencies_at_zone_boundary_cm-1": {"q = (1/2, 0, 1/2)": [34, 49, 79, 83, 100, 102, 110, 120, 126, 154, 171, 174, 178, 189, 200, 217, 233, 251, 255, 276, 280, 359, 415, 417, 420, 480, 482, 703, 749, 758, 823, 855, 858, 987, 988, 1000, 1040, 1045, 1100, 3408, 3422, 3441, 3454, 3458, 3484], "q = (0, 1/2, 1)": [52, 68, 86, 89, 96, 100, 116, 133, 137, 149, 178, 187, 191, 194, 212, 219, 223, 238, 249, 271, 275, 366, 405, 443, 447, 450, 472, 712, 744, 772, 831, 841, 862, 982, 992, 996, 1039, 1046, 1095, 3408, 3428, 3430, 3445, 3474, 3496], "q = (0, 0, 3/2)": [64, 64, 86, 116, 116, 120, 120, 122, 134, 151, 151, 198, 198, 201, 223, 230, 230, 246, 246, 256, 261, 411, 411, 413, 413, 460, 476, 731, 764, 764, 821, 821, 855, 990, 990, 1032, 1032, 1032, 1098, 3409, 3421, 3421, 3461, 3461, 3522]}, "dispersion_cm-1": {"(ζ, 0, 0)": {"ζ = 0": [0, 0, 0, 97, 98, 98, 111, 115, 115, 143, 167, 167, 168, 175, 196, 227, 243, 266, 269, 269, 282, 368, 368, 405, 451, 478, 490, 706, 744, 755, 823, 823, 857, 1000, 1000, 1009, 1041, 1052, 1098, 3407, 3425, 3447, 3447, 3463, 3468], "ζ = 3/4*": [54, 60, 78, 95, 102, 111, 118, 127, 131, 157, 165, 179, 183, 195, 214, 224, 235, 245, 251, 269, 272, 374, 411, 418, 435, 468, 474, 715, 756, 761, 821, 836, 860, 986, 992, 1017, 1036, 1040, 1097, 3408, 3421, 3430, 3456, 3459, 3508], "ζ = 3/2": [52, 68, 86, 89, 96, 100, 116, 133, 137, 149, 178, 187, 191, 194, 212, 219, 223, 238, 249, 271, 275, 366, 405, 443, 447, 450, 472, 712, 744, 772, 831, 841, 862, 982, 992, 996, 1039, 1046, 1095, 3408, 3428, 3430, 3445, 3474, 3496]}, "(ζ, ζ, 0)": {"ζ = 0": [0, 0, 0, 97, 98, 98, 111, 115, 115, 143, 167, 167, 168, 175, 196, 227, 243, 266, 269, 269, 282, 368, 368, 405, 451, 478, 490, 706, 744, 755, 823, 823, 857, 1000, 1000, 1009, 1041, 1052, 1098, 3407, 3425, 3447, 3447, 3463, 3468], "ζ = 1/3*": [45, 70, 73, 87, 94, 108, 109, 126, 132, 158, 171, 173, 188, 194, 207, 218, 229, 233, 261, 272, 277, 366, 410, 414, 443, 467, 479, 706, 750, 760, 836, 844, 860, 984, 991, 993, 1042, 1043, 1098, 3408, 3426, 3433, 3453, 3468, 3485], "ζ = 1/2": [52, 68, 86, 89, 96, 100, 116, 133, 137, 149, 178, 187, 191, 194, 212, 219, 223, 238, 249, 271, 275, 366, 405, 443, 447, 450, 472, 712, 744, 772, 831, 841, 862, 982, 992, 996, 1039, 1046, 1095, 3408, 3428, 3430, 3445, 3474, 3496]}, "(0, 0, ζ)": {"ζ = 0": [0, 0, 0, 97, 97, 98, 98, 115, 117, 143, 167, 167, 168, 168, 227, 227, 243, 265, 269, 269, 282, 368, 368, 451, 451, 455, 478, 706, 744, 744, 823, 823, 858, 1000, 1000, 1039, 1041, 1041, 1098, 3407, 3425, 3425, 3447, 3447, 3521], "ζ = 3/4*": [43, 43, 68, 104, 104, 112, 113, 113, 128, 163, 163, 164, 181, 181, 221, 221, 240, 261, 264, 264, 271, 381, 381, 441, 441, 457, 478, 718, 753, 753, 822, 822, 857, 995, 995, 1035, 1037, 1037, 1098, 3408, 3422, 3422, 3455, 3455, 3522], "ζ = 3/2": [64, 64, 86, 116, 116, 120, 120, 122, 134, 151, 151, 198, 198, 201, 223, 230, 230, 246, 246, 256, 261, 411, 411, 413, 413, 460, 476, 731, 764, 764, 821, 821, 855, 990, 990, 1032, 1032, 1032, 1098, 3409, 3421, 3421, 3461, 3461, 3522]}}, "density_of_states": {"bin_width_cm-1": 200, "percent_of_modes": [31, 19, 10, 7, 12, 8, 0, 0, 0, 0, 0, 0, 0, 0, 0, 0, 0, 13]}, "mean_frequency_cm-1": 835, "mean_frequency_by_element_cm-1": {"K": 119, "Pb": 124, "O": 356, "H": 1672}, "debye_temperature_of_the_mean_frequency_K": 1602, "widest_gap_cm-1": 2307, "branch_groups": [{"branches": 9, "range_cm-1": [0, 137], "kinetic_energy_percent": {"K": 58, "Pb": 26, "O": 15}}, {"branches": 12, "range_cm-1": [143, 284], "kinetic_energy_percent": {"O": 86}}, {"branches": 6, "range_cm-1": [359, 490], "kinetic_energy_percent": {"O": 91}}, {"branches": 1, "range_cm-1": [703, 731], "kinetic_energy_percent": {"H": 97}}, {"branches": 2, "range_cm-1": [744, 772], "kinetic_energy_percent": {"H": 97}}, {"branches": 3, "range_cm-1": [820, 862], "kinetic_energy_percent": {"H": 94}}, {"branches": 5, "range_cm-1": [982, 1052], "kinetic_energy_percent": {"H": 96}}, {"branches": 1, "range_cm-1": [1095, 1100], "kinetic_energy_percent": {"H": 95}}, {"branches": 1, "range_cm-1": [3407, 3409], "kinetic_energy_percent": {"H": 94}}, {"branches": 5, "range_cm-1": [3421, 3522], "kinetic_energy_percent": {"H": 94}}], "zero_point_energy_meV_per_atom": 155.3, "vibrational_free_energy_meV_per_atom": {"50 K": 155, "100 K": 153, "200 K": 143, "298 K": 128, "600 K": 51, "1000 K": -97}, "vibrational_entropy_J_per_K_mol_atoms": {"50 K": 1.9, "100 K": 5.7, "200 K": 12.7, "298 K": 18.1, "600 K": 30.2, "1000 K": 40.5}, "isochoric_heat_capacity_J_per_K_mol_atoms": {"50 K": 3.5, "100 K": 7.8, "200 K": 12.3, "298 K": 15.0, "600 K": 19.1, "1000 K": 21.1}, "isochoric_specific_heat_at_298_K_J_per_g_K": 0.582, "mean_on_site_force_constant_N_per_m": {"K": 39, "Pb": 371, "O": 330, "H": 253}, "rms_displacement_along_one_axis_at_298_K_Å": {"K": 0.143, "Pb": 0.102, "O": 0.131, "H": 0.168}, "rms_displacement_along_one_axis_at_0_K_Å": {"K": 0.064, "Pb": 0.034, "O": 0.069, "H": 0.132}, "rms_displacement_by_axis_at_298_K_Å": {"K": {"c": 0.133, "perpendicular to c": 0.147}, "Pb": {"c": 0.104, "perpendicular to c": 0.102}, "O": {"c": 0.135, "perpendicular to c": 0.128}, "H": {"c": 0.168, "perpendicular to c": 0.168}}}, "ground_state": {"method": "r²SCAN", "program": "dft", "energy_above_hull_meV_per_atom": 0, "magnetic_order": "none"}, "notes_on_the_results": {"notes": ["The zone's boundary is listed only where a wave doubles the cell. The softest mode there has 61% of its kinetic energy on Pb, 25% on O and 13% on K."]}, "run_times": {"this_property": ["r²SCAN single point, 17 runs (15 atoms, 128 k-points): 11 to 22 s each on 4 vCPUs (AMD EPYC), summing to 5.3 min.", "r²SCAN single point, 56 runs (30 atoms): from 7 s to 19 s (both of those: 64 k-points) on 16 vCPUs, summing to 11 min.", "r²SCAN DFPT permittivity and Born charges with their ground state (15 atoms, 80 k-points, further k-points of its own for the field's response): 10 s on 16 vCPUs (AMD EPYC).", "phonopy, phonon spectrum and thermal properties from given force constants (15 atoms): 3 s on 4 vCPUs (AMD EPYC).", "phonopy, phonon density of states from given force constants (15 atoms): 2 s on 4 vCPUs (AMD EPYC).", "phonopy, phonon dispersion from given force constants (15 atoms): 2 s on 4 vCPUs (AMD EPYC).", "Together these used 3.2 vCPU-hours."]}}